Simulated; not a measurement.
{"formula": "W2Co3Pt4", "space_group": "C2/m", "property": "magnetic ground state among collinear orders", "method": {"name": "r²SCAN", "program": "dft", "known_error": "On metals of V to Ni other than oxides and halides in our tests, it told rightly whether a magnet has a net moment or is an antiferromagnet in 82 of 96, made strong magnets' net moments 14% too large on average, and gave moments to 13 of 22 that have no magnetic order. Its competing phases and elements may have used any of our builds. Put on one zero, their energies agreed within 0.13 meV per atom in nine of ten, but about one magnetic run in fifty ended in another state."}, "notes": ["The moments are spins alone, and a site's is that within a sphere whose radius is about 0.4 of its atom's shortest bond.", "A label such as Co1 counts that element's sites, in the structure's order.", "The values with spin–orbit coupling rest on a further run, with no atom moved and the spins started along c. All the others leave it out.", "Moments that are too large can reverse the polarisation's sign, as they do in iron.", "r²SCAN puts the magnetic metals Cr, Fe and Co too low in energy beside many of their compounds, so one that has been made can seem unstable, most of all where that element is among its competing phases.", "In our tests r²SCAN made most magnetic metals' net moments too large, a few by over half. A weak moment can be several times too large, and even a large one may not be real."], "caution": "Some of these results are doubtful; see the notes after them.", "structure": {"cell": {"a": 8.662, "b": 3.778, "c": 8.066, "beta": 109.03}, "sites": [["W", "4i", 0.3193, 0, 0.7585], ["Co", "2a", 0, 0, 0], ["Co", "4i", 0.327, 0, 0.4457], ["Pt", "4i", 0.0093, 0, 0.3352], ["Pt", "4i", 0.3377, 0, 0.1085]], "relaxed_in": "r²SCAN", "starting_structure": "a calculated one from the Alexandria database"}, "values": {"magnetic_order": "ferrimagnetic", "kind_of_order_is_decided_in_this_method": false, "net_moment_μB_per_formula_unit": 0.22, "magnetisation_T": 0.021, "site_moments_μB": {"W": -0.2, "Co1": -1.85, "Co2": 1.4, "Pt2": -0.08}, "spin_polarisation_at_fermi_level_percent": -48, "with_spin_orbit": {"sizes_of_spin_moments_μB": {"W": 0.19, "Co": {"from": 1.39, "to": 1.84}}, "net_spin_moment_μB_per_formula_unit": 0.31}, "without_it_on_the_same_k_points": {"sizes_of_spin_moments_μB": {"W": 0.2, "Co": {"from": 1.41, "to": 1.85}}, "net_spin_moment_μB_per_formula_unit": 0.29}, "list_of_orders": [{"order": "the ground state's order (spins opposed in none of the Co2–Co2 pairs at 2.64 Å and all of the Co1–Co2 pairs at 3.78 Å)", "energy_meV_per_magnetic_atom": -0.7}, {"order": "parallel spins", "energy_meV_per_magnetic_atom": 0}, {"order": "spins opposed in 1/4 of the Co2–Co2 pairs at 2.64 Å and none of the Co1–Co2 pairs at 3.78 Å", "energy_meV_per_magnetic_atom": 2.4}, {"order": "spins opposed in all of the Co2–Co2 pairs at 2.64 Å and all of the Co1–Co2 pairs at 3.78 Å", "energy_meV_per_magnetic_atom": 16.8}]}, "ground_state": {"method": "r²SCAN", "program": "dft", "energy_above_hull_meV_per_atom": 85}, "notes_on_the_results": {"notes": ["By their coarse meshes of k-points, the list's energies can be several meV off.", "The polarisation is averaged over about 0.1 eV, and is negative since it favours the minority spin.", "The magnetic order is undecided, since the lowest states are too close to rank with confidence. One of them has a net moment of 3.8 μB per formula unit, and the values are for another. Spins are parallel out to 2.84 Å, and opposed in all of the Co1–Co2 pairs at 3.78 Å and in all at 4.63 Å.", "This is the lowest state found from 15 collinear starts. The list's distances and energies, per Co, are from rougher runs with fewer k-points, on the structure relaxed from parallel spins. With the two compared states relaxed and with the full k-points, this state lies 2.6 meV per Co below parallel spins. The list leaves out further states, from +15.8 up."]}}